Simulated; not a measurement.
{"formula": "FeTa3S6", "space_group": "P6_322", "property": "magnetic ground state among collinear orders", "method": {"name": "r²SCAN", "program": "dft", "known_error": "On metals of V to Ni other than oxides and halides in our tests, it told rightly whether a magnet has a net moment or is an antiferromagnet in 82 of 96, made strong magnets' net moments 14% too large on average, and gave moments to 13 of 22 that have no magnetic order."}, "notes": ["The moments are spins alone, and a site's is that within a sphere whose radius is about 0.4 of its atom's shortest bond.", "The values with spin–orbit coupling rest on a further run, with no atom moved and the spins started along c. All the others leave it out.", "The polarisation is averaged over about 0.1 eV.", "Moments that are too large can reverse the polarisation's sign, as they do in iron.", "In our tests r²SCAN made most magnetic metals' net moments too large, a few by over half. A weak moment can be several times too large, and even a large one may not be real.", "Without a U, r²SCAN can turn an insulating sulfide or selenide with moments into a metal, as r²SCAN did GaV₄S₈ in our tests, though most such metals had no gap in HSE06 either."], "caution": "Some of these results are doubtful; see the notes after them.", "structure": {"cell": {"a": 5.775, "c": 12.308}, "sites": [["Fe", "2c", "1/3", "2/3", 0.25], ["Ta", "2a", 0, 0, 0], ["Ta", "4f", "1/3", "2/3", 0.5018], ["S", "12i", 0, 0.3323, 0.3734]], "relaxed_in": "r²SCAN", "starting_structure": "a calculated one from the Materials Project"}, "values": {"magnetic_order": "ferromagnetic", "kind_of_order_is_decided_in_this_method": false, "net_moment_μB_per_formula_unit": 3.44, "magnetisation_T": 0.23, "site_moments_μB": {"Fe": 3.2, "S": 0.04}, "spin_polarisation_at_fermi_level_percent": 13, "with_spin_orbit": {"sizes_of_spin_moments_μB": {"Fe": 3.2}, "net_spin_moment_μB_per_formula_unit": 3.46}, "without_it_on_the_same_k_points": {"sizes_of_spin_moments_μB": {"Fe": 3.2}, "net_spin_moment_μB_per_formula_unit": 3.5}, "list_of_orders": [{"order": "parallel spins", "energy_meV_per_magnetic_atom": 0}, {"order": "spins opposed in none of the Fe–Fe pairs at 5.78 Å and half at 7.00 Å", "energy_meV_per_magnetic_atom": 2.7}, {"order": "spins opposed in 2/3 of the Fe–Fe pairs at 5.78 Å and 1/3 at 7.00 Å", "energy_meV_per_magnetic_atom": 5.4}, {"order": "spins opposed in none of the Fe–Fe pairs at 5.78 Å and all at 7.00 Å", "energy_meV_per_magnetic_atom": 8.1}]}, "measured": ["The measured magnetic order is ferromagnetic, at 10 K, by magnetisation measurements, on a single crystal (Miao et al., Frontiers in Physics, 2022).", "A real order can be non-collinear, or repeat over a longer distance than any of the few arrangements that are calculated."], "ground_state": {"method": "r²SCAN", "program": "dft", "energy_above_hull_meV_per_atom": 0}, "notes_on_the_results": {"notes": ["By their coarse meshes of k-points, the list's energies can be several meV off.", "The magnetic order is undecided, since the lowest states are too close to rank with confidence. The values are for one of them.", "This is the lowest state found from 19 collinear starts. The list's distances and energies, per Fe, are from rougher runs with fewer k-points, on one structure close to the final one. The list leaves out further states, from +123 up.", "A distortion to a lower symmetry shifts atoms by up to 0.01 Å, which is averaged out in the structure that is given."]}}